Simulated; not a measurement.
{"what": "The least recoil energy that knocks F off a surface, as in sputtering and in the ion step of plasma atomic layer etching", "surface": "bare diamond(100), with symmetric dimers (2×1), then modified (added F: 2 in the cell, or 2.0 per nm²)", "kick": "It's given to the F atom, along the outward normal.", "series": "Other records change the material, its ending, the modifier, its coverage, the kicked atoms or the angle.", "method": "Born–Oppenheimer molecular dynamics in plane-wave PAW DFT, with r²SCAN in VASP, a cutoff of 400 eV and no dipole correction. It has a shifted 2×2 mesh, Gaussian smearing of 0.08 eV, whose free energy it follows, and the PAW files C, F and H.", "search": "The kicked atoms are given one common velocity, and the rest start still, at 0 K. Velocity Verlet moves them on VASP's forces, with no thermostat and a time step that keeps each move under about 0.1 Å. As bonds stretch, the electrons are solved again from spin-polarised starts, and a lower state is taken. A trial near the threshold then goes back to about where that state became the lower. The energy that it still gains is added to the outward motion of the kicked atoms and their ligands. A trial ends once the leading atom has turned back, or has come clear, with whatever it carries, by 2.5 Å more than the covalent radii's sum and at least 4 Å, or by 0.8 Å less once it's over the whole slab and pulled by under 0.2 eV/Å. One that does neither in 1.6 ps or 700 steps, or that nears the slab's next image, counts as not leaving. One that is clear counts as leaving if it has energy to spare. That is its kinetic energy along the normal, less the binding that remains and the numerical drift of the total energy, of which a hot molecule, or one with atoms that weren't kicked, is charged only its rise's share. The binding comes from the slab and the fragment calculated apart, each neutral and as it stands. Kicks are tried until one that takes it off and one that doesn't lie within 6%. That assumes that a stronger kick never does less, which can fail where the atom runs into others or can take them with it. Where that seemed likely, a weaker kick was tried too.", "limits": "This is one site and one direction, and counts only the first flight. What leaves is taken to be neutral, and the electrons stay in their lowest state that was found. Their total spin is free to change, which a real flight may be too quick for, and would then cost more. There are no vibrations, which would spread the threshold, and no spin–orbit coupling, which would lower it for a heavy open-shell atom. It isn't the ion energy at which sputtering begins, since an ion passes on only part of its energy, and that has to be turned outwards.", "check_against_measurements": "Three thresholds in r²SCAN were checked against electron-beam damage. A threshold's largest part is the energy to free an atom, which was checked by 24 elements' cohesive energies, without zero-point or spin–orbit terms. In r²SCAN those are a mean of 0.36 eV (6%) off, and the differences between elements 0.51 eV (25%), of which 94% have the right sign. The three thresholds meet the marks that were set beforehand, but those differences miss theirs, of 20%, so a comparison between elemental solids is rough. Its bonds to other elements weren't checked.", "slab": "C₁₂₈F₂H₁₆, over 101 Å². The slab was cut from the bulk crystal, with 8 atomic layers and a back of H-ended dimers. The lowest 3 layers and their H are held. Of the surface before its modification: In r²SCAN+rVV10 this slab is slightly lower with weak magnetic moments, which may be an artefact of the functional. The modified layer is the lowest, in r²SCAN+rVV10 in our DFT code, of those that learned potentials proposed after 4,445 trial structures. A plasma leaves a layer that is less ordered, and often thicker. Its lattice is r²SCAN+rVV10's, from our DFT code. Its free atoms were relaxed in r²SCAN in VASP, to a largest force of 0.03 eV/Å.", "threshold_in_r²SCAN": {"eV": 5.54, "between_eV": [5.501, 5.804], "found": "where the spare energy vanishes, by interpolation", "the_F_leaves_just_above_it_as": "F", "ratio_to_the_frozen_removal_energy": 1.1}, "the_kicked_atoms": {"about": "In r²SCAN, before the kick. Bonds are judged by distance, up to 1.25 times the covalent radii's sum, but none is counted between a compound's cations, and only one for an H on a non-metal. Bader's charges scatter by about 0.1 e between like atoms, and divide a bond between the host's own atoms unreliably.", "kicked_mass_Da": 19.0, "depth_of_the_F_under_the_highest_atom_Å": 0.0, "bonds_to_the_rest_Å": {"F–C": [1.38]}, "Bader_charges_e": {"the_kicked_F": -0.66, "mean_of_the_atoms_that_hold_it": {"C": 0.59}}, "the_slab's_gap_on_these_k_points_eV": 1.67}, "frozen_removal_energy": {"about": "The energy to take the kicked atoms far away with every atom frozen, theirs and the slab's, as single points on the r²SCAN structure. The slab and the free atoms are each neutral, and each the lowest that a few starting spins led to. The other methods start from r²SCAN's electronic states, and only rVV10 has long-range dispersion. Nothing relaxes, so it's more than a desorption energy.", "eV": {"r²SCAN": 5.04, "r²SCAN+rVV10": 5.12, "PBEsol": 5.7, "RPBE": 4.91, "HSE06": 5.06}, "the_methods": "agree that it costs energy", "spread_eV": 0.8, "spread_%_of_r²SCAN's": 15.8, "moments_in_r²SCAN_μB": {"free F": 1, "the slab that is left": 1.0}}, "trials_in_r²SCAN": [{"kick_eV": 5.501, "outcome": "F comes clear, but would fall back", "after_fs": 56, "steps_calculated": 27, "highest_rise_Å": 2.17, "kinetic_energy_along_the_normal_eV": 0.55, "binding_that_remains_eV": 0.57, "gained_by_changes_of_spin_state_eV": 0.03, "drift_of_the_total_energy_%_of_the_kick": 0.3}, {"kick_eV": 5.804, "outcome": "F leaves", "after_fs": 48, "steps_calculated": 25, "highest_rise_Å": 2.14, "kinetic_energy_along_the_normal_eV": 0.84, "binding_that_remains_eV": 0.58, "gained_by_changes_of_spin_state_eV": 0.03, "drift_of_the_total_energy_%_of_the_kick": 0.0}, {"kick_eV": 7.356, "outcome": "F leaves", "after_fs": 42, "steps_calculated": 41, "highest_rise_Å": 2.58, "kinetic_energy_along_the_normal_eV": 2.49, "binding_that_remains_eV": 0.52, "spare_eV": 1.92, "gained_by_changes_of_spin_state_eV": 0.08, "drift_of_the_total_energy_%_of_the_kick": 0.7}], "the_slowest_flight_that_left": {"about": "In r²SCAN, after the kick of 5.804 eV. The rise, the kinetic energy and the pull are along the normal, for the centre of mass of the kicked atoms with any ligands that hung on them, less any that have broken away. Their moment is that within the PAW spheres, which hold only part of it.", "columns": ["fs", "rise_Å", "kinetic_energy_eV", "the_cell's_potential_energy_eV", "pull_back_eV_per_Å", "moment_μB"], "rows": [[7.44, 0.53, 4.03, 1.72, 4.3, 0.0], [17.06, 1.06, 2.09, 3.52, 2.89, 0.0], [30.3, 1.57, 1.18, 4.41, 0.98, 0.46], [45.85, 2.07, 0.86, 4.57, 0.35, 0.54]], "hardest_pull_eV_per_Å": 4.36, "at_a_rise_of_Å": 0.44, "as_F_comes_clear": {"angle_from_the_normal_deg": 14, "kinetic_energy_of_its_sideways_motion_eV": 0.05, "kinetic_energy_of_the_slab_eV": 0.32, "largest_move_of_an_atom_of_the_slab_Å": 0.14}}, "least_energy_of_a_particle_that_could_give_the_kick": {"about": "By the kinematics of one elastic head-on collision, from the r²SCAN threshold. They hold only for one direct hit from behind the atom, as by an electron that has crossed a thin foil, and aren't thresholds for a plasma's ions.", "an_ion_eV": {"He": 9.63, "Ne": 5.54, "Ar": 6.34, "Kr": 9.19, "Xe": 12.5}, "an_electron_keV": 45.9}, "tests_of_the_method": {"The frozen removal energy in r²SCAN on a Γ-centred 3×3 mesh": {"eV": 5.04, "difference_eV": 0.0, "difference_%": 0.0}}, "structure": {"about": "In Å, with atoms counted from 0.", "cell": [[10.062, 0.0, 0.0], [0.0, 10.062, 0.0], [0.0, 0.0, 22.4]], "symbols": ["C", "C", "C", "C", "C", "C", "C", "C", "C", "C", "C", "C", "C", "C", "C", "C", "C", "C", "C", "C", "C", "C", "C", "C", "C", "C", "C", "C", "C", "C", "C", "C", "C", "C", "C", "C", "C", "C", "C", "C", "C", "C", "C", "C", "C", "C", "C", "C", "H", "H", "H", "H", "H", "H", "H", "H", "H", "H", "H", "H", "H", "H", "H", "H", "C", "C", "C", "C", "C", "C", "C", "C", "C", "C", "C", "C", "C", "C", "C", "C", "C", "C", "C", "C", "C", "C", "C", "C", "C", "C", "C", "C", "C", "C", "C", "C", "C", "C", "C", "C", "C", "C", "C", "C", "C", "C", "C", "C", "C", "C", "C", "C", "C", "C", "C", "C", "C", "C", "C", "C", "C", "C", "C", "C", "C", "C", "C", "C", "C", "C", "C", "C", "C", "C", "C", "C", "C", "C", "C", "C", "C", "C", "C", "C", "F", "F"], "positions": [[2.516, 2.103, 3.038], [2.516, 5.511, 3.014], [2.516, 7.133, 3.038], [2.516, 0.481, 3.013], [5.032, 2.103, 3.038], [5.031, 5.511, 3.014], [5.031, 7.133, 3.038], [5.032, 0.481, 3.013], [7.547, 2.103, 3.038], [7.547, 5.511, 3.014], [7.547, 7.133, 3.038], [7.547, 0.481, 3.013], [0.001, 2.103, 3.038], [0.0, 5.511, 3.014], [0.0, 7.133, 3.038], [0.001, 0.481, 3.013], [3.774, 5.146, 3.818], [3.774, 7.481, 3.853], [3.774, 0.115, 3.818], [3.774, 2.451, 3.853], [6.289, 5.146, 3.818], [6.289, 7.481, 3.853], [6.289, 0.115, 3.818], [6.289, 2.451, 3.853], [8.804, 5.146, 3.818], [8.804, 7.481, 3.853], [8.805, 0.115, 3.818], [8.804, 2.451, 3.853], [1.258, 5.146, 3.818], [1.258, 7.481, 3.852], [1.258, 0.115, 3.818], [1.258, 2.451, 3.853], [3.774, 3.819, 4.641], [3.774, 6.286, 4.83], [3.774, 8.85, 4.641], [3.774, 1.255, 4.829], [6.289, 3.819, 4.642], [6.289, 6.286, 4.83], [6.289, 8.85, 4.641], [6.289, 1.255, 4.83], [8.804, 3.819, 4.641], [8.804, 6.286, 4.83], [8.804, 8.85, 4.641], [8.804, 1.255, 4.829], [1.258, 3.819, 4.641], [1.258, 6.286, 4.829], [1.258, 8.85, 4.641], [1.258, 1.255, 4.83], [2.516, 2.549, 2.038], [2.516, 5.096, 2.001], [2.516, 7.579, 2.038], [2.516, 0.067, 2.0], [5.032, 2.549, 2.038], [5.031, 5.096, 2.001], [5.031, 7.579, 2.038], [5.032, 0.066, 2.0], [7.547, 2.549, 2.038], [7.546, 5.096, 2.001], [7.546, 7.578, 2.038], [7.547, 0.067, 2.0], [0.001, 2.549, 2.038], [0.0, 5.096, 2.001], [0.0, 7.579, 2.038], [0.001, 0.066, 2.0], [5.031, 6.289, 5.681], [5.031, 8.851, 5.564], [5.034, 1.259, 5.686], [5.035, 3.819, 5.571], [7.547, 6.29, 5.679], [7.547, 8.85, 5.562], [7.547, 1.257, 5.679], [7.547, 3.821, 5.563], [0.001, 6.289, 5.681], [0.001, 8.851, 5.564], [-0.002, 1.259, 5.686], [-0.003, 3.819, 5.571], [2.516, 6.288, 5.682], [2.516, 8.852, 5.565], [2.516, 1.258, 5.682], [2.516, 3.821, 5.566], [5.031, 5.046, 6.6], [5.031, 7.595, 6.438], [5.031, 0.012, 6.599], [5.041, 2.563, 6.455], [7.547, 5.048, 6.594], [7.547, 7.595, 6.437], [7.547, 0.01, 6.593], [7.547, 2.563, 6.436], [0.0, 5.046, 6.6], [0.001, 7.595, 6.438], [0.001, 0.012, 6.599], [-0.009, 2.563, 6.455], [2.516, 5.044, 6.603], [2.516, 7.595, 6.439], [2.516, 0.014, 6.602], [2.516, 2.564, 6.44], [6.288, 7.597, 7.275], [6.29, 0.01, 7.534], [6.318, 2.565, 7.298], [6.29, 5.048, 7.535], [8.805, 7.597, 7.275], [8.804, 0.01, 7.534], [8.775, 2.565, 7.298], [8.804, 5.048, 7.535], [1.259, 7.597, 7.276], [1.258, 0.013, 7.546], [1.257, 2.566, 7.28], [1.257, 5.045, 7.546], [3.773, 7.597, 7.276], [3.774, 0.013, 7.546], [3.775, 2.566, 7.28], [3.774, 5.045, 7.546], [6.289, 6.409, 8.329], [6.289, 8.738, 8.353], [6.303, 1.37, 8.316], [6.303, 3.715, 8.341], [8.804, 6.409, 8.328], [8.804, 8.738, 8.353], [8.79, 1.37, 8.316], [8.79, 3.716, 8.341], [1.258, 6.408, 8.332], [1.258, 8.738, 8.357], [1.255, 1.377, 8.332], [1.255, 3.708, 8.357], [3.774, 6.408, 8.332], [3.774, 8.738, 8.357], [3.777, 1.377, 8.332], [3.777, 3.708, 8.357], [7.547, 8.254, 9.025], [7.547, 1.727, 9.117], [7.547, 3.346, 9.134], [7.547, 6.881, 9.01], [0.0, 8.255, 9.028], [-0.012, 1.849, 9.003], [-0.012, 3.224, 9.019], [0.0, 6.88, 9.012], [2.516, 8.255, 9.03], [2.516, 1.849, 9.016], [2.516, 3.224, 9.032], [2.516, 6.88, 9.014], [5.032, 8.255, 9.028], [5.044, 1.849, 9.003], [5.044, 3.224, 9.019], [5.032, 6.88, 9.012], [7.547, 1.191, 10.388], [7.547, 3.855, 10.415]], "held_atoms": [0, 1, 2, 3, 4, 5, 6, 7, 8, 9, 10, 11, 12, 13, 14, 15, 16, 17, 18, 19, 20, 21, 22, 23, 24, 25, 26, 27, 28, 29, 30, 31, 32, 33, 34, 35, 36, 37, 38, 39, 40, 41, 42, 43, 44, 45, 46, 47, 48, 49, 50, 51, 52, 53, 54, 55, 56, 57, 58, 59, 60, 61, 62, 63], "kicked_atoms": [145], "direction_of_the_kick": [0, 0, 1], "moves_of_over_0.2_Å_by_the_end_of_the_trial_at_5.804_eV": {"F 145": [0.0, -0.28, 2.14]}}, "run_times": ["r²SCAN relaxation in VASP (146 atoms): 468 s on 32 vCPUs (AMD EPYC).", "single point in VASP (r²SCAN), 7 runs (145 to 146 atoms): 117 to 2,773 s each on 32 vCPUs (AMD EPYC, Intel Xeon).", "single points of a free atom or molecule in VASP, in several spin states (r²SCAN) (1 atoms): 45 s on 16 vCPUs (AMD EPYC).", "a leg of a r²SCAN trajectory in VASP, 7 runs (146 atoms): 1,810 to 5,825 s each on 32 vCPUs (AMD EPYC, Intel Xeon).", "single points in VASP (r²SCAN, r²SCAN+rVV10, PBEsol, RPBE), 2 runs (145 to 146 atoms): 171 to 278 s each on 32 vCPUs (AMD EPYC).", "single points of a free atom or molecule in VASP, in several spin states (r²SCAN, r²SCAN+rVV10, PBEsol, RPBE) (1 atoms): 59 s on 16 vCPUs (AMD EPYC).", "r²SCAN single point in VASP, with Bader's charges by critic2 (146 atoms): 168 s on 32 vCPUs (AMD EPYC).", "single points in VASP (r²SCAN, HSE06), 2 runs (145 to 146 atoms): 3,251 to 3,404 s each on 32 vCPUs (AMD EPYC).", "single points of a free atom or molecule in VASP, in several spin states (r²SCAN, HSE06) (1 atoms): 47 s on 16 vCPUs (AMD EPYC)."]}